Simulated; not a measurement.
{"formula": "ZrFe2", "space_group": "Fd-3m", "property": "the elastic constants, and the bulk, shear and Young's moduli", "method": {"name": "small strains, starting from the crystal as relaxed in vdW-DF-cx", "program": "VASP 6.6.1", "run_in": "vdW-DF-cx", "as_run": ["VASP strained the relaxed crystal, in vdW-DF-cx."], "in_general": "The cell is strained slightly along each independent direction, its atoms are relaxed, and the elastic constants are read from the stresses, in the ground state's own method and magnetic order. The moduli are Hill's means for a dense polycrystal at 0 K. They say how a perfect crystal gives at first, and nothing of when it yields or breaks. Our DFT code, VASP or ABINIT gives the forces and stresses, and our own scripts fit the constants to them. Outside our DFT code they also relax the atoms, and they correct VASP's stress for its cutoff."}, "notes": ["VASP strained the relaxed crystal, in vdW-DF-cx."], "values": {"bulk_modulus_in_GPa": 170, "shear_modulus_in_GPa": 73, "Young's_modulus_in_GPa": 191}, "structure": {"origin_choice": 2, "cell": {"a": 6.94}, "sites": [["Zr", "8a", 0.125, 0.125, 0.125], ["Fe", "16d", 0.5, 0.5, 0.5]], "relaxed_in": "vdW-DF-cx", "starting_structure": "a measured one from the Crystallography Open Database"}, "notes_on_the_results": {"notes": ["Elastic constants in GPa (atoms relaxed under strains of about 2%): C₁₁ = 246, C₁₂ = 133, C₄₄ = 86.0.", "A polycrystal, by Hill's mean: bulk modulus 170 GPa, shear modulus 72.8 GPa, Young's modulus 191 GPa, Poisson's ratio 0.31."]}, "run_times": {"this_calculation": ["The learned potential PET-OMat, finite-difference Hessian to precondition DFT's relaxation, 3 runs (6 atoms): 1 to 10 s each on 4 vCPUs (Intel Xeon), summing to 20 s.", "VASP, vdW-DF-cx relaxation in a fixed cell for the elastic constants, 3 runs (6 atoms, 14×14×14 k-mesh, spin-polarised): from 5.0 min (1 step) to 33 min (4 steps) on 16 vCPUs, summing to 60 min.", "Together these used 16 vCPU-hours."]}}